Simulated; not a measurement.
{"formula": "Sr6Mg7H26", "space_group": "C2/m", "property": "lattice thermal conductivity", "of": {"temperature_K": 300}, "method": {"name": "harmonic phonons by finite displacements in r²SCAN", "program": "Our DFT code for the forces and phonopy 4.13 for the interpolation, with our own scripts for the force constants and sums", "known_error": "In our tests of r²SCAN, 11 of 136 crystals with a measured structure had an imaginary mode, and in 7 crystals whose lowest mode was at 20i to 73i cm⁻¹, VASP's lay within 9 cm⁻¹ of it."}, "notes": ["Wavevectors q are in the reciprocal axes of the conventional cell.", "The remaining notes are on the crystal's structure and ground state.", "The measured crystal that matches it was made under high pressure, and may be only metastable at normal pressure.", "The gap in r²SCAN is typically 20 to 30% too narrow, by our tests."], "structure": {"cell": {"a": 18.14, "b": 5.618, "c": 11.55, "beta": 128.45}, "sites": [["Sr", "4i", 0.1443, 0, 0.4064], ["Sr", "4i", 0.1598, 0, 0.9018], ["Sr", "4i", 0.3512, 0, 0.8455], ["Mg", "2a", 0, 0, 0], ["Mg", "4h", 0, 0.2441, 0.5], ["Mg", "4i", 0.2783, 0, 0.2901], ["Mg", "4i", 0.4844, 0, 0.2207], ["H", "4i", 0.0931, 0, 0.5771], ["H", "4i", 0.1291, 0, 0.1684], ["H", "4i", 0.3503, 0, 0.0764], ["H", "4i", 0.3849, 0, 0.6708], ["H", "4i", 0.4122, 0, 0.4231], ["H", "8j", 0.0124, 0.2264, 0.6789], ["H", "8j", 0.0263, 0.2535, 0.9162], ["H", "8j", 0.2452, 0.2588, 0.6193], ["H", "8j", 0.2483, 0.2662, 0.8537]], "relaxed_in": "r²SCAN", "starting_structure": "a measured one, of the deuterated compound, from the Crystallography Open Database"}, "values": {"conductivity_W_per_m_K": null}, "ground_state": {"method": "r²SCAN", "program": "our DFT code", "energy_above_hull_meV_per_atom": 3, "magnetic_order": "none"}, "notes_on_the_results": {"notes": ["No conductivity was calculated, since the Boltzmann equation needs every phonon to be real.", "There are imaginary modes at 4 of the 6 wavevectors that were calculated. The lowest calculated mode is 188i cm⁻¹ at the zone-boundary point q = (1, 0, 0). It has 83% of its kinetic energy on H. H moves furthest. So the crystal would distort at 0 K, unless zero-point motion prevents it. Heat can make such a structure stable, which harmonic phonons can't show."]}, "run_times": {"this_property": ["Our DFT code, r²SCAN single point (39 atoms, 24 k-points): 23 s on 4 vCPUs (AMD EPYC).", "Our DFT code, r²SCAN single point, 301 runs: from 6 s (39 atoms, 24 k-points) to 30 s (78 atoms, 12 k-points) on 16 vCPUs (AMD EPYC), summing to 86 min.", "Our DFT code, r²SCAN DFPT permittivity and Born charges with their ground state (39 atoms, 24 k-points, further k-points of its own for the field's response): 23 s on 16 vCPUs (AMD EPYC).", "phonopy, phonon spectrum and thermal properties from given force constants (39 atoms): 74 s on 4 vCPUs (Intel Xeon).", "phonopy, phonon density of states from given force constants (39 atoms): 21 s on 4 vCPUs (Intel Xeon).", "Together these used 23 vCPU-hours."]}}